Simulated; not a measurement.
{"material": "amorphous Sb₃₃Sn₁₅Se₅₂", "family": "selector and phase-change alloys", "design": {"base": "Se", "second": "Sn", "second_percent": 15, "third": "Sb", "third_percent": 33, "fourth": null, "fourth_percent": 0}, "nominal_atomic_percent": {"Sb": 33.0, "Se": 52.0, "Sn": 15.0}, "method": "A learned potential (a NEP) cooled 6 melts of about 100 atoms (starting temperature 1200 K) at 0.7 to 2.1 K/ps, under 0.3 GPa, and another, PET-MAD, annealed them. r²SCAN+rVV10 then relaxed each glass's atoms and volume at 0 K. The melts were cooled under a load, which was chosen to bring six trial glasses near their measured densities. So fast a quench leaves more disorder than a real glass has, and the composition may really crystallise or unmix. VASP then calculated the cells in r²SCAN+rVV10 at one k-point, without spin. A cell counts as relaxed if no force is over 0.15 eV/Å. A learned potential proposes how the ions follow a strain or a field, and directions in which it slides are pinned. That can leave one cell's modulus a fifth too high. The moduli are Voigt's averages, an upper bound. Neighbours are counted within 0.4 Å of the sum of their covalent radii but not across four-membered rings, and their means are over the atoms. The mean bond length averages each kind of bond's median. The formation energy is from the elements' crystals and molecules, whose runs had their own cutoff and k-meshes, with no correction. The electrons' responses are plain r²SCAN's. The spectrum is of independent electrons on a finer mesh, with the empty bands raised by HSE06's shift. Tauc's line is fitted where α is 100,000 to 400,000 per cm. The index is at 1550 nm, from that spectrum alone. The index leaves out the defects' absorption, below the Tauc gap or under 0.25 eV in r²SCAN. A nearly gapless cell's index can be a fifth from the others'.", "check_against_measurements": {"summary": "Against measurements on chalcogenide films and glasses, this method's mean error, and its root-mean-square error in a change, were: density 3% low and 4% (32 cases, and 1 with no value); Young's modulus 14% low and 20% (32 cases); index 7% high and 11% (18 cases); dielectric constant κ 4% high and 24% (8 cases, and 2 with no value); Tauc gap 22% low and 29% (27 cases). Over amorphous materials of all sorts, they were 1% high and 2% for 50 bond lengths, and 1% high and 13% for 53 coordination numbers. Between like materials the Tauc gap did no better than predicting no change. There were too few cases to judge dielectric constant κ. No formation energy or thermal conductivity was compared.", "properties": {"density": {"bar": "met", "least_change_taken_as_resolved": "10%"}, "Young's modulus": {"bar": "missed, with an error in a change of 20%, against a bar of 13% and 44% for predicting no change", "least_change_taken_as_resolved": "22%"}, "refractive index": {"bar": "missed, with an error in a change of 11%, against a bar of 3.5% and 22% for predicting no change", "least_change_taken_as_resolved": "13%"}, "mean bond length": {"bar": "missed, with an error in a change of 2.7% among films, against a bar of 2% and 22% for predicting no change", "least_change_taken_as_resolved": "4%"}, "mean coordination number": {"bar": "missed, with an error in a change of 13% (15% among films), against a bar of 10% and 69% for predicting no change", "least_change_taken_as_resolved": "17%"}}, "failed": {"Tauc gap, between like materials": "an error in a change of 29%, against a bar of 9% and 24% for predicting no change"}}, "remarks": ["Tauc's line is fitted to the cells' mean r²SCAN spectrum of independent electrons, raised by that much, where α is 100,000 to 400,000 cm⁻¹."], "caution": "Some of these results are doubtful; see the notes after them.", "density_g_per_cm3": {"mean": 5.509, "standard_error": 0.016, "cells": 5}, "youngs_modulus_gpa": {"mean": 24.237, "standard_error": 0.54, "cells": 5}, "refractive_index": {"mean": 3.882, "standard_error": 0.08, "cells": 3}, "tauc_gap_ev": {"mean": 0.907, "standard_error": 0.024, "cells": 3}, "mean_coordination": {"mean": 2.745, "standard_error": 0.02, "cells": 5}, "mean_bond_length_angstrom": {"mean": 2.727, "standard_error": 0.003, "cells": 5}, "formation_energy_ev_per_atom": {"mean": -0.22, "standard_error": 0.002, "cells": 5}, "reuss_lower_bound_on_youngs_modulus_gpa": 22.113, "neighbours": {"Sb": {"Sb": {"number": 0.663, "median_distance_angstrom": 2.936}, "Se": {"number": 2.392, "median_distance_angstrom": 2.649}, "Sn": {"number": 0.133, "median_distance_angstrom": 2.997}}, "Se": {"Sb": {"number": 1.521, "median_distance_angstrom": 2.649}, "Sn": {"number": 0.82, "median_distance_angstrom": 2.787}}, "Sn": {"Sb": {"number": 0.293, "median_distance_angstrom": 2.997}, "Se": {"number": 2.853, "median_distance_angstrom": 2.787}, "Sn": {"number": 0.027, "median_distance_angstrom": 3.161}}}, "spectrum": {"note": "Near and below the gap it includes the defect states that so fast a quench leaves.", "photon_energy_ev": [0.4, 0.9, 1.4, 1.9, 2.4, 2.9, 3.4, 3.9], "epsilon_2": [0.0, 0.635, 4.57, 10.174, 13.364, 15.956, 16.171, 15.046]}, "notes_on_the_results": {"remarks": ["1 of the 6 melts showed Bragg peaks at first, and ended amorphous only when cooled again, faster.", "1 of the 6 melts ended with crystallites or stacked layers, and is left out.", "Cell 3 gave no response to a field. Its Born charges missed their sum rule by over 0.1 e an atom, as a stalled run's can, and it is left out.", "Cell 4 gave no response to a field. The electrons didn't reach self-consistency.", "HSE06's highest filled and lowest empty levels at Γ, which may be a defect's, lie 0.81, 1.07, 1.09 eV apart in the cells. It puts the six levels on each side of the gap 0.31 eV further apart, on average, than r²SCAN does.", "The cells' own indices are 3.908, 4.005, 3.729, and those cells' mean density is 5.486 g/cm³."]}, "run_times": ["melt and quench on a learned NEP in LAMMPS, and an anneal on PET-MAD-S 1.6, 6 runs (98 to 102 atoms): 1,102 to 1,351 s each on 4 vCPUs (AMD EPYC).", "r²SCAN+rVV10 relaxation in VASP, 5 runs (98 to 102 atoms): 437 to 1,344 s each on 16 vCPUs (AMD EPYC, Intel Xeon).", "r²SCAN response to a field in VASP, 2 runs (98 to 102 atoms): 2,811 to 2,894 s each on 16 vCPUs (AMD EPYC, Intel Xeon).", "r²SCAN+rVV10 force constants in VASP (102 atoms): 897 s on 16 vCPUs (AMD EPYC).", "r²SCAN+rVV10 elastic constants in VASP, 5 runs (98 to 102 atoms): 839 to 2,397 s each on 16 vCPUs (AMD EPYC, Intel Xeon).", "HSE06 levels in VASP, 3 runs (98 to 102 atoms): 176 to 334 s each on 16 vCPUs (AMD EPYC, Intel Xeon).", "r²SCAN optical spectrum in VASP, 3 runs (98 to 102 atoms): 360 to 477 s each on 16 vCPUs (AMD EPYC, Intel Xeon).", "r²SCAN response to a field in VASP, with no result: 5,291 s on 16 vCPUs (Intel Xeon)."]}